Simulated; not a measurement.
{"formula": "Ca5Mg", "space_group": "P4/mmm", "property": "orbital make-up of the electronic states", "method": {"name": "r²SCAN, with Löwdin's projections of the states", "program": "our DFT code", "known_error": "In our tests on 61 crystals, our DFT code and VASP agreed within 0.05 eV on a centre and 1 point on a share nine times in ten, but another choice of orbitals often changes a share by 10 to 60% of itself, and typically moves a centre by 0.1 eV, or by 0.3 for an early metal's d and 0.7 for a metal's p."}, "notes": ["Our DFT code projects the states on free atoms' orbitals, made orthogonal by Löwdin's method, and our own script averages over energy, so counts and shares are approximate.", "Densities of states are of both spins, and are converged to about 5%, except beside narrow peaks and in dips. Those at the Fermi level are averaged over about 0.1 eV, so beside a steep edge they take in its tail.", "The rest of the states lies in shells that aren't named, such as most elements' outer s, or in no orbital, as between the atoms. Most metals' empty p shells aren't projected on, so their neighbours' counts and shares take in part of that weight.", "The empty d shell of Ca is projected on for the shares, and not for the counts.", "The d shell of Ca is wide enough to take in part of the neighbours' states, so its weight at the Fermi level can be too high."], "structure": {"cell": {"a": 4.017, "c": 14.62}, "sites": [["Ca", "1a", 0, 0, 0], ["Ca", "2g", 0, 0, 0.3676], ["Ca", "2h", 0.5, 0.5, 0.1837], ["Mg", "1d", 0.5, 0.5, 0.5]], "relaxed_in": "r²SCAN", "starting_structure": "a calculated one from the Alexandria database"}, "values": {"states_at_the_fermi_level_per_eV_per_atom": 1.06, "mean_states_per_eV_per_atom_in_ranges_from_the_fermi_level": {"−1.5 to 0 eV": 0.72, "−0.3 to 0 eV": 0.97, "0 to 0.3 eV": 1.0, "0 to 1.5 eV": 1.29}, "shares_at_the_fermi_level_percent": {"Ca 3d": 66, "the rest": 34}, "states_at_the_fermi_level_per_eV_per_atom_of_its_element": {"Ca 3d": 0.84}}, "ground_state": {"method": "r²SCAN", "program": "our DFT code", "energy_above_hull_meV_per_atom": 11, "magnetic_order": "none"}, "repeats": [{"of": "the analysis of the shells", "report": ["None of these elements has a shell that this analysis gives."]}, {"of": "the analysis of the Fermi level", "report": ["Our own script projected VASP's r²SCAN states of our DFT code's structure on free atoms' orbitals, made orthogonal by Löwdin's method, so counts and shares are approximate.", "States at the Fermi level, per eV and per atom of each element: Ca 3d 0.905. So the states there are 66% Ca 3d and 34% in other orbitals. The d shell of Ca is wide enough to take in part of its neighbours' states, so its share can be too high.", "All the states, of both spins, per eV and atom: 1.138 at the Fermi level. Below it they average 0.964 over 0.3 eV and 0.721 over 1.5 eV, and above it 1.005 and 1.283.", "Within 1.5 eV of the Fermi level, and averaged over about 0.1 eV, that density is highest (1.84) at +0.80 eV. It is lowest (0.51) at the lower end of that range."]}], "notes_on_the_results": {"notes": ["This analysis names no shell of its elements.", "Within 1.5 eV of the Fermi level the density of states, per eV and atom and averaged over about 0.1 eV, is highest (1.84) at +0.80 eV. Within 1.5 eV of the Fermi level it is lowest (0.51) at the lower end of that range."]}, "run_times": {"this_property": ["Our DFT code, r²SCAN single point with density of states (6 atoms, 243 k-points, 1,280-point k-mesh for the density of states): 24 s on 4 vCPUs (AMD EPYC)."]}}